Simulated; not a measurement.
{"series": "Ti on Nb's site in different crystals", "what_changes": "the host, in order of its band gap", "about": "These values are gathered from the members' own records, and the series may have further members that aren't given here. A pair of members is compared in the methods that have both. The methods disagree on it if two put it in opposite orders, each by more than any stated margin, and it's otherwise too close to tell if one is within that margin. Signs are counted likewise. A percentage is null where the mean size is within the margin. Agreement between methods doesn't show that they're right.", "quantities": [{"quantity": "formation energy from the elements at 0 K, with the Fermi level in mid-gap, in eV", "methods_and_checks": ["The guest comes from its element at 0 K, and any atom that it replaces returns to its own, so no compound limits their chemical potentials. The Fermi level is in the middle of HSE06's gap, and each method has its own lowest charge there. The elements have r²SCAN's structures and magnetic orders in each method, but for weak moments and moves worth under 0.05 eV, and any change that r²SCAN found in a larger supercell is added in each. Unless it's noted otherwise, the r²SCAN and rev-vdW-DF2 values are VASP's, shifted by our DFT code's difference from it on single points in r²SCAN. The HSE06 value comes from the same code and supercells as its levels, with no dispersion forces. The rev-vdW-DF2 value comes from single points in VASP on r²SCAN's structures and spins, at each charge within 0.5 eV of the lowest in r²SCAN. HSE06's and rev-vdW-DF2's formation energies haven't been checked against measurements."], "members": [{"member": "Nb2O5 (C2/c)", "note": "HSE06's value rests on elemental Nb and Ti, and a hybrid is poorly suited to a metal with partly filled d bands. The shift of VASP's values is 0.48 eV upwards.", "r²SCAN": 0.48, "HSE06": 0.47, "rev-vdW-DF2": 0.41}, {"member": "LiNbO3 (R3c)", "note": "HSE06's value rests on elemental Nb and Ti, and a hybrid is poorly suited to a metal with partly filled d bands. The shift of VASP's values is 0.53 eV upwards.", "r²SCAN": 0.36, "HSE06": 0.31, "rev-vdW-DF2": 0.29}], "agreement": {"margin": 0.1, "all methods": {"on_each_member's_sign": {"agree": 2, "disagree": 0}, "on_each_pair's_order": {"agree": 1, "disagree": 0}}, "HSE06 against r²SCAN": {"on_each_member's_sign": {"agree": 2, "disagree": 0}, "on_each_pair's_order": {"agree": 1, "disagree": 0}, "mean_difference": -0.03, "mean_absolute_difference_as_percent_of_the_mean_size": 7.1, "mean_absolute_difference_in_changes_between_members_as_percent_of_their_mean_size": 33.3}, "rev-vdW-DF2 against r²SCAN": {"on_each_member's_sign": {"agree": 2, "disagree": 0}, "on_each_pair's_order": {"agree": 1, "disagree": 0}, "mean_difference": -0.07, "mean_absolute_difference_as_percent_of_the_mean_size": 16.7, "mean_absolute_difference_in_changes_between_members_as_percent_of_their_mean_size": 0.0}}}]}